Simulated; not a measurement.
{"formula": "Cs2AgLaBr6", "space_group": "Fm-3m", "property": "refractive index and optical absorption", "method": {"name": "r²SCAN+rVV10 by independent particles, moved to HSE06's gap, without excitons, local fields, phonons or spin–orbit coupling", "program": "dft", "known_error": "In our tests on 54 crystals with direct gaps over 1.2 eV, it missed the refractive index measured below the gap by 3% on average, while Abbe numbers were about a quarter too high, and absorption near the edge was often only half the measured."}, "notes": ["r²SCAN+rVV10 misplaces the f levels of La, so the transitions from or to them are unreliable.", "The onsets rest on HSE06's gap, which is too narrow in such halides, and leave out excitons, which lower a real edge and so take back part of that error. In our tests on five, that gap lay from 1.5 eV under the measured edge of absorption to 0.3 above it.", "The remaining notes are on the crystal's structure and ground state.", "r²SCAN+rVV10 puts Cu's and Ag's filled d levels too high, so such a compound's gap is typically 1 to 2 eV too narrow, and can close."], "caution": "Some of these results are doubtful; see the notes after them.", "structure": {"cell": {"a": 11.406}, "sites": [["Cs", "8c", 0.25, 0.25, 0.25], ["Ag", "4a", 0, 0, 0], ["La", "4b", 0.5, 0.5, 0.5], ["Br", "24e", 0.2457, 0, 0]], "relaxed_in": "r²SCAN+rVV10", "starting_structure": "a calculated one from the Alexandria database"}, "values": {"refractive_index_at_long_wavelengths": 1.8, "electronic_permittivity": 3.23, "refractive_index_at_589_nm": 1.84, "abbe_number": 31, "onset_of_direct_absorption_at_1_per_μm_eV": 5.11, "onset_above_band_gap_eV": 0.45, "onset_of_direct_absorption_at_10_per_μm_eV": 5.41, "direct_absorption_at_589_nm_per_μm": 0, "efficiency_of_an_ideal_solar_cell_0.5_μm_thick_by_direct_absorption_percent": 0.0}, "ground_state": {"method": "r²SCAN+rVV10", "program": "dft", "energy_above_hull_meV_per_atom": 31, "magnetic_order": "none"}, "notes_on_the_results": {"notes": ["Every transition is moved up by 1.19 eV, which makes the least direct gap 4.94 eV, as in HSE06. The band gap in HSE06 is 4.66 eV, and without phonons nothing is absorbed between the two.", "The transition across r²SCAN+rVV10's least direct gap, at L, is forbidden or nearly so: its Kane energy 2|p|²/m is under 0.01 eV. The first transition at that point whose mean Kane energy is 1 eV or more lies 1.77 eV higher.", "Up to 12 eV, the mean ε₂, smoothed by 0.1 eV, has 5 peaks, of which the lowest in energy and the most prominent are 1.1 at 5.5 eV, 6.7 at 6.8 eV, 4.1 at 7.4 eV and 4.3 at 8.4 eV.", "Spin–orbit coupling, which is left out, narrows the least direct gap by 0.09 eV, and may move the onsets by as much."]}, "run_times": {"this_property": ["HSE06 single point with band energies (10 atoms, 16 k-points, bands at 3 k-points): 17 s on 16 vCPUs (Intel Xeon).", "r²SCAN+rVV10 single point with independent-particle optics (10 atoms, 4×4×4 k-mesh, 120 bands, k·p interpolation between the k-points): 57 s on 4 vCPUs (Intel Xeon).", "r²SCAN+rVV10 single point with independent-particle optics (10 atoms, 4×4×4 k-mesh, 1 k-point for the optics, 42 empty bands): 34 s on 4 vCPUs (Intel Xeon).", "Together these used 11 vCPU-minutes."]}}